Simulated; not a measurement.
{"material": "amorphous SiO₂/largely crystalline HfO₂ with an oxide layer of 75% Al and 25% Ge", "family": "dipole layers between amorphous silica and largely crystalline hafnia", "design": {"dopant": "Ge", "codopant": "Al", "share": 75}, "added_cations_1e14_per_cm2": {"Al": 5.44, "Ge": 1.81}, "method": "Learned potentials made this structure. NEP89 quenched the two films, and PET-MAD relaxed them, and then, with every mass set to 25 u, melted the middle of the stack at 5000 K, held it at 3200 K for 4.5 ps, cooled it to 1400 K in 9 ps and then to 100 K, and relaxed it. r²SCAN at 500 eV (PAW, Γ point, dipole correction) then relaxed it for up to 12 steps, towards 0.12 eV/Å. Atoms tagged 0 stayed where the potentials put them, and those tagged 2 moved as one body. The undoped stacks' and crystalline oxides' values were calculated beforehand in the DFT code, with the same PAW files. A threshold shift is the vacuum step of a blank, which is the same stack with a layer of HfO₂, less this stack's.", "check_against_measurements": "This method missed its check: for six elements, differences between mean shifts were 0.32 V off, where 0.25 was allowed and predicting no change gives 0.44. That supports a large change's direction, and not its size. The other quantities are unchecked. Measured with Al alone, in other stacks: +40 mV for each 10¹⁴/cm² (Suarez-Segovia et al., IEEE Electron Device Letters), and +0.12 V for 0.56 nm of its oxide (Zheng et al., IEEE Transactions on Electron Devices, 2022). No measured shift was compared for Ge.", "limits": "There is no silicon channel, gate metal or fixed charge, and the layer was put at the interface by hand. The potentials have no explicit long-range electrostatics. PET-MAD's energies favour large dipoles more than r²SCAN's do, so it probably exaggerates differences between layers. The slab's free faces can set its gap. The melt's height is fixed by an assumed volume for each oxide, which the added thickness mostly repeats.", "note": "This is one small glass. Its step scatters from glass to glass by 0.6 to 1.2 V, depending on the layer, so only the mean of many is a prediction. A state's shares are as the DFT code divides it among the atoms, and another division would give other shares.", "zero_of_the_shifts": "The blank only adds HfO₂ to HfO₂, which should shift nothing, yet its vacuum step lies 0.26 ± 0.05 V from that of the stack with no layer, for an unknown cause. So the zero of these shifts is unsure by about that much, and those from the blank were mostly more negative than the measured ones.", "threshold_shift_of_all_cells_V": {"mean": 0.224, "standard_error": 0.083, "cells": 125, "mean_from_the_stack_with_no_layer": 0.476}, "r2SCAN": {"vacuum_step_hafnia_less_silica_eV": -0.971, "slab_gap_eV": 4.226, "highest_filled_state_shares": {"Si": 0.0, "O": 0.95, "Hf": 0.05, "Al": 0.0, "Ge": 0.0}, "lowest_empty_state_shares": {"Si": 0.01, "O": 0.4, "Hf": 0.58, "Al": 0.01, "Ge": 0.01}, "threshold_shift_V": -0.402, "largest_force_left_eV_per_angstrom": 0.081, "dopants": {"Al": {"effective_coordination_number": 3.92, "oxygen_bond_angstrom": 1.761, "share_of_its_oxygens_on_Si": 0.25, "share_of_its_oxygens_on_Hf": 0.75}, "Ge": {"effective_coordination_number": 3.97, "oxygen_bond_angstrom": 1.758, "share_of_its_oxygens_on_Si": 0.29, "share_of_its_oxygens_on_Hf": 0.57}}, "Si_O_Si_bridges": 42, "oxygens_on_one_Si": 12, "O_O_bonds": 0}, "structure_from_the_learned_potentials": {"cell_angstrom": [10.5, 10.5, 29.0], "elements": "Si Si Si O Si O Si O O O O Si Si Si Si O O Si O Si Si O O Si O Si O O Si O O Si O Si O Si Si O Si Si Si O O O O O O O O Si O O O O Si O O O O O O O O O O O O O O O O O O Hf Hf O O O O O O O O O Hf O O O O O O O O Hf O O O Hf O Hf O O Hf O Hf Hf Hf O O O Hf O O Hf Hf O O Hf O O Hf Hf O O O Hf Hf O O Hf Hf O Hf O O O O Hf Hf O O Hf O O O O O Al O O O Al Al O O O O O Ge O Al Al Al Ge O", "tags": "101111000111011101011101101001101000010001110000010101001001000001010111211112112111222122212111221211221122222222112222112121111211212112121221111111111111111111111", "positions_angstrom": [[2.66, 6.721, 11.658], [4.583, 10.281, 6.369], [5.47, 5.915, 11.317], [0.382, 3.626, 11.895], [4.38, 8.29, 14.958], [8.512, 3.883, 10.29], [7.96, 3.932, 8.755], [3.571, 0.845, 5.611], [2.392, 4.998, 7.873], [0.82, 0.843, 11.268], [5.697, 6.724, 9.926], [8.35, 6.524, 12.073], [2.43, 1.911, 6.128], [2.419, 1.137, 11.294], [4.645, 2.86, 10.781], [3.028, 0.447, 9.973], [4.439, 0.126, 7.972], [1.266, 4.416, 13.06], [9.932, 1.533, 7.627], [9.251, 3.773, 11.731], [8.513, 1.336, 13.486], [4.164, 6.323, 12.201], [4.771, 2.489, 9.15], [9.965, 0.008, 11.015], [5.283, 4.32, 11.009], [3.667, 1.329, 8.774], [2.966, 6.36, 10.088], [2.744, 3.464, 5.7], [8.448, 7.494, 6.926], [7.484, 6.265, 15.617], [2.969, 0.406, 12.658], [3.612, 7.319, 6.656], [1.433, 5.948, 12.44], [7.721, 10.218, 6.188], [0.664, 5.128, 6.007], [2.115, 6.365, 8.705], [6.062, 6.389, 8.395], [8.542, 2.485, 12.391], [2.249, 4.91, 6.248], [8.604, 1.15, 8.481], [9.87, 1.815, 6.024], [3.007, 2.658, 11.116], [9.017, 7.687, 12.9], [8.76, 6.778, 10.51], [9.361, 3.34, 5.686], [0.924, 1.578, 5.559], [7.606, 2.42, 8.296], [9.434, 7.773, 8.204], [8.337, 8.736, 5.886], [9.914, 7.556, 9.701], [4.711, 6.505, 7.534], [5.338, 1.743, 11.717], [7.852, 10.403, 7.8], [9.239, 1.724, 14.868], [9.651, 4.77, 6.43], [9.295, 4.494, 8.002], [0.674, 6.588, 9.451], [6.132, 10.405, 5.842], [3.072, 6.178, 5.6], [6.747, 6.368, 12.188], [4.128, 8.732, 6.07], [7.008, 7.414, 7.62], [8.808, 6.131, 6.096], [6.715, 4.896, 8.384], [2.352, 7.602, 7.666], [10.205, 8.995, 10.49], [8.712, 0.802, 5.444], [2.394, 8.263, 11.99], [2.51, 1.845, 7.755], [8.988, 0.802, 10.015], [7.071, 0.782, 13.886], [8.928, 5.101, 12.575], [8.694, 1.679, 23.482], [8.021, 7.944, 16.509], [3.432, 1.903, 16.508], [4.94, 9.132, 13.678], [1.639, 1.13, 15.797], [8.664, 3.43, 21.528], [0.714, 9.158, 17.167], [4.409, 1.544, 14.871], [1.009, 8.665, 23.556], [6.865, 7.464, 18.382], [9.875, 5.281, 19.853], [4.542, 5.768, 19.434], [4.818, 5.167, 22.012], [8.697, 8.672, 23.492], [8.661, 10.419, 21.536], [8.739, 9.131, 15.194], [5.938, 3.421, 21.716], [3.448, 1.672, 23.494], [8.666, 6.93, 21.526], [4.746, 1.213, 19.876], [0.694, 6.924, 21.727], [3.124, 4.819, 17.651], [7.706, 9.733, 17.67], [2.3, 8.377, 19.242], [3.449, 8.663, 23.482], [7.408, 6.921, 23.108], [3.472, 4.052, 15.741], [10.074, 5.176, 22.013], [5.398, 8.497, 16.243], [7.41, 5.129, 19.28], [7.402, 3.425, 23.108], [3.414, 6.901, 21.534], [8.648, 6.846, 19.466], [3.142, 10.295, 19.472], [10.074, 8.67, 22.025], [3.408, 10.424, 21.537], [3.409, 3.412, 21.528], [3.447, 5.158, 23.488], [10.074, 1.673, 22.02], [1.007, 1.674, 23.55], [1.004, 5.173, 23.546], [7.405, 10.423, 23.116], [1.034, 7.3, 17.963], [9.856, 8.572, 19.757], [0.686, 3.423, 21.73], [2.158, 10.419, 23.126], [6.258, 8.668, 23.54], [0.687, 10.42, 21.742], [5.712, 9.509, 17.939], [7.852, 1.691, 16.763], [6.253, 5.172, 23.538], [4.748, 8.768, 19.68], [8.694, 5.18, 23.479], [8.87, 3.529, 19.32], [5.155, 0.641, 13.373], [9.73, 0.999, 17.2], [5.952, 0.984, 17.257], [2.157, 6.915, 23.119], [10.147, 0.013, 18.848], [2.045, 5.857, 19.131], [4.817, 1.672, 22.018], [1.449, 0.607, 19.097], [6.255, 1.678, 23.541], [9.491, 7.013, 17.583], [5.358, 5.35, 17.013], [4.825, 8.667, 22.016], [0.28, 2.746, 16.084], [5.933, 10.422, 21.732], [9.236, 0.002, 12.573], [2.158, 3.419, 23.117], [5.94, 6.917, 21.717], [5.604, 4.659, 14.126], [3.977, 6.747, 14.753], [7.274, 2.461, 18.689], [4.288, 3.066, 18.002], [5.565, 2.096, 18.644], [9.718, 1.737, 19.871], [2.882, 4.127, 13.216], [0.614, 3.999, 14.504], [1.381, 9.878, 15.749], [3.277, 6.988, 19.779], [3.746, 0.034, 17.565], [9.362, 3.452, 17.349], [2.917, 9.117, 15.057], [0.735, 9.48, 14.081], [1.791, 3.267, 17.327], [3.91, 5.006, 14.34], [2.13, 6.366, 16.695], [6.026, 5.887, 18.535], [9.565, 9.055, 13.711], [2.344, 9.353, 13.295], [6.45, 4.87, 15.654], [7.072, 3.288, 15.932]]}, "structure_after_r2SCAN": {"cell_angstrom": [10.5, 10.5, 29.0], "elements": "Si Si Si O Si O Si O O O O Si Si Si Si O O Si O Si Si O O Si O Si O O Si O O Si O Si O Si Si O Si Si Si O O O O O O O O Si O O O O Si O O O O O O O O O O O O O O O O O O Hf Hf O O O O O O O O O Hf O O O O O O O O Hf O O O Hf O Hf O O Hf O Hf Hf Hf O O O Hf O O Hf Hf O O Hf O O Hf Hf O O O Hf Hf O O Hf Hf O Hf O O O O Hf Hf O O Hf O O O O O Al O O O Al Al O O O O O Ge O Al Al Al Ge O", "tags": "101111000111011101011101101001101000010001110000010101001001000001010111211112112111222122212111221211221122222222112222112121111211212112121221111111111111111111111", "positions_angstrom": [[2.705, 6.744, 11.627], [4.583, 10.281, 6.369], [5.516, 5.932, 11.312], [0.428, 3.684, 11.829], [4.488, 8.304, 14.882], [8.516, 3.9, 10.285], [7.96, 3.932, 8.755], [3.571, 0.845, 5.611], [2.392, 4.998, 7.873], [0.847, 0.867, 11.257], [5.718, 6.743, 9.921], [8.395, 6.527, 12.083], [2.43, 1.911, 6.128], [2.447, 1.148, 11.288], [4.67, 2.88, 10.768], [3.035, 0.447, 9.967], [4.439, 0.126, 7.972], [1.322, 4.449, 13.009], [9.932, 1.533, 7.627], [9.292, 3.786, 11.706], [8.583, 1.321, 13.442], [4.203, 6.34, 12.182], [4.771, 2.489, 9.15], [10.006, 0.013, 10.993], [5.312, 4.343, 10.99], [3.667, 1.329, 8.774], [2.992, 6.357, 10.065], [2.744, 3.464, 5.7], [8.448, 7.494, 6.926], [7.592, 6.274, 15.501], [3.03, 0.42, 12.631], [3.612, 7.319, 6.656], [1.476, 5.99, 12.414], [7.721, 10.218, 6.188], [0.664, 5.128, 6.007], [2.115, 6.365, 8.705], [6.062, 6.389, 8.395], [8.631, 2.462, 12.342], [2.249, 4.91, 6.248], [8.604, 1.15, 8.481], [9.87, 1.815, 6.024], [3.037, 2.664, 11.11], [9.093, 7.676, 12.907], [8.792, 6.787, 10.52], [9.361, 3.34, 5.686], [0.924, 1.578, 5.559], [7.606, 2.42, 8.296], [9.434, 7.773, 8.204], [8.337, 8.736, 5.886], [9.93, 7.563, 9.696], [4.711, 6.505, 7.534], [5.403, 1.772, 11.675], [7.852, 10.403, 7.8], [9.328, 1.722, 14.805], [9.651, 4.77, 6.43], [9.295, 4.494, 8.002], [0.682, 6.584, 9.449], [6.132, 10.405, 5.842], [3.072, 6.178, 5.6], [6.789, 6.405, 12.177], [4.128, 8.732, 6.07], [7.008, 7.414, 7.62], [8.808, 6.131, 6.096], [6.715, 4.896, 8.384], [2.352, 7.602, 7.666], [10.253, 9.004, 10.458], [8.712, 0.802, 5.444], [2.461, 8.292, 11.93], [2.51, 1.845, 7.755], [9.01, 0.796, 10.005], [7.135, 0.784, 13.838], [8.942, 5.09, 12.579], [8.802, 1.732, 23.384], [8.07, 7.968, 16.416], [3.532, 1.948, 16.435], [5.002, 9.133, 13.576], [1.746, 1.154, 15.726], [8.772, 3.483, 21.43], [0.836, 9.193, 17.11], [4.485, 1.543, 14.792], [1.118, 8.718, 23.458], [6.954, 7.51, 18.296], [9.971, 5.337, 19.746], [4.65, 5.824, 19.335], [4.927, 5.22, 21.914], [8.806, 8.725, 23.394], [8.77, 10.472, 21.438], [8.843, 9.174, 15.155], [6.047, 3.474, 21.618], [3.557, 1.725, 23.396], [8.775, 6.983, 21.428], [4.859, 1.242, 19.775], [0.802, 6.977, 21.628], [3.208, 4.856, 17.576], [7.764, 9.81, 17.549], [2.394, 8.42, 19.173], [3.558, 8.716, 23.384], [7.516, 6.974, 23.01], [3.568, 4.068, 15.666], [10.182, 5.229, 21.915], [5.539, 8.54, 16.134], [7.507, 5.17, 19.172], [7.511, 3.478, 23.01], [3.523, 6.954, 21.436], [8.729, 6.891, 19.375], [3.236, 10.335, 19.389], [10.182, 8.724, 21.927], [3.517, 10.477, 21.439], [3.518, 3.465, 21.43], [3.556, 5.212, 23.39], [10.183, 1.726, 21.922], [1.116, 1.727, 23.452], [1.113, 5.226, 23.448], [7.514, 10.476, 23.018], [1.115, 7.335, 17.903], [9.966, 8.608, 19.673], [0.795, 3.476, 21.632], [2.267, 10.472, 23.027], [6.367, 8.722, 23.442], [0.796, 10.474, 21.644], [5.786, 9.581, 17.844], [7.949, 1.7, 16.683], [6.362, 5.225, 23.439], [4.841, 8.811, 19.586], [8.803, 5.233, 23.381], [8.963, 3.567, 19.229], [5.226, 0.65, 13.305], [9.838, 1.028, 17.134], [6.012, 1.061, 17.155], [2.266, 6.968, 23.021], [10.261, 0.057, 18.78], [2.156, 5.901, 19.058], [4.926, 1.726, 21.92], [1.559, 0.666, 19.007], [6.364, 1.731, 23.443], [9.561, 7.083, 17.497], [5.468, 5.375, 16.911], [4.934, 8.72, 21.917], [0.371, 2.757, 16.021], [6.042, 10.475, 21.633], [9.297, -0.015, 12.548], [2.266, 3.472, 23.019], [6.048, 6.97, 21.619], [5.681, 4.663, 14.031], [4.081, 6.76, 14.713], [7.375, 2.482, 18.618], [4.373, 3.116, 17.941], [5.664, 2.151, 18.557], [9.836, 1.793, 19.78], [2.942, 4.162, 13.149], [0.677, 4.016, 14.44], [1.5, 9.904, 15.696], [3.388, 7.042, 19.684], [3.839, 0.057, 17.478], [9.442, 3.46, 17.26], [3.025, 9.124, 15.011], [0.841, 9.486, 14.035], [1.882, 3.3, 17.241], [3.991, 5.026, 14.267], [2.188, 6.399, 16.616], [6.127, 5.924, 18.428], [9.672, 9.051, 13.685], [2.449, 9.356, 13.256], [6.551, 4.879, 15.551], [7.159, 3.293, 15.828]]}, "run_times": ["melt and quench of 2 cells with the learned potential PET-MAD, 64 runs (165 atoms): 2,256 to 6,742 s each on 4 vCPUs (AMD EPYC, Intel Xeon).", "r²SCAN relaxation, 128 runs (165 atoms): 96 to 715 s each on 16 vCPUs (AMD EPYC, Intel Xeon).", "HSE06 single point, 4 runs (165 atoms): 383 to 537 s each on 16 vCPUs (AMD EPYC)."]}